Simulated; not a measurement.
{"formula": "Sn2Ta2O7", "space_group": "Fd-3m", "property": "an insulator's quasiparticle gap, as photoemission measures it", "method": {"name": "a repeat of G₀W₀, starting from the crystal as relaxed in r²SCAN", "program": "VASP 6.6.1", "settings": {"start": "r²SCAN"}, "as_run": ["G₀W₀ was repeated only on a coarser k-mesh and with the smaller bases, with no estimate of the repeat's own error. The corrections for finer meshes and for the largest basis are our DFT code's in both results, and are unchecked."], "by_quantity": ["band gap, least direct gap: G₀W₀ from r²SCAN"], "the_first_calculation_in_general": "One step of many-body perturbation theory corrects a starting functional's band edges for screened exchange and correlation. Excitons, phonons and spin–orbit coupling, which usually lower absorption edges, are left out. Started from r²SCAN it averaged 0.1 eV above 24 simple solids' measured gaps, and started from HSE06 0.3, scattering by 0.2. From r²SCAN, shallow filled d levels left gaps too narrow, by 1.4 eV in CuCl and 0.5 in ZnO, probably partly because our basis is incomplete. Our DFT code calculates the quasiparticle levels. Our own scripts extrapolate them in plane waves and k-points, interpolate the corrections onto the crystal's denser bands, and for heavy atoms may estimate spin–orbit coupling from its effect in r²SCAN."}, "notes": ["VASP repeated G₀W₀ from r²SCAN on the ground state's structure, with its own PAW files, on 8 k-points. VASP also repeated the runs that extrapolate the basis, up to a cutoff of 165 eV in the screening, on a coarse mesh. The corrections for finer meshes and higher cutoffs are our DFT code's."], "caution": "Some of these results are doubtful; see the notes after them.", "structure": {"origin_choice": 2, "cell": {"a": 10.629}, "sites": [["Sn", "16c", 0, 0, 0], ["Ta", "16d", 0.5, 0.5, 0.5], ["O", "8a", 0.125, 0.125, 0.125], ["O", "48f", 0.4377, 0.125, 0.125]], "relaxed_in": "r²SCAN", "starting_structure": "a calculated one from the Materials Project"}, "values": {"band_gap_by_G₀W₀_from_r²SCAN_in_eV": 2.68, "least_direct_gap_by_G₀W₀_from_r²SCAN_in_eV": 2.83, "excess_of_the_least_direct_gap_over_the_band_gap_by_G₀W₀_from_r²SCAN_in_eV": 0.15}, "notes_on_the_results": {"notes": ["Band gap by G₀W₀: 2.68 eV with VASP's runs in place of those of our DFT code, against 2.64 from our DFT code alone. The least direct gap is 2.83 eV, against 2.78.", "G₀W₀ was repeated only on a coarser k-mesh and with the smaller bases, with no estimate of the repeat's own error. The corrections for finer meshes and for the largest basis are our DFT code's in both results, and are unchecked."]}, "run_times": {"this_calculation": ["VASP, G₀W₀@r²SCAN quasiparticle energies with their ground state, 3 runs (22 atoms): from 3.9 min (1 k-point, 848 bands, 105 eV screening cutoff) to 27 min (2×2×2 k-mesh, 800 bands, 100 eV screening cutoff) on 16 vCPUs (AMD EPYC), summing to 35 min.", "VASP, G₀W₀@r²SCAN quasiparticle energies with their ground state (22 atoms, 1 k-point, 1,560 bands, 165 eV screening cutoff): 8.2 min on 60 vCPUs (AMD EPYC).", "Together these used 18 vCPU-hours."]}}